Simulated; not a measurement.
{"formula": "Sr2N2F", "space_group": "C2/c", "property": "magnetic ground state among collinear orders", "method": {"name": "r²SCAN", "program": "dft", "known_error": "On metals with no moment on V to Ni or in an f shell in our tests, it told rightly whether a magnet has a net moment or is an antiferromagnet in 4 of 7, gave moments to 7 of 18 that have no magnetic order, and made weak magnets' moments several times too large. Its competing phases and elements may have used one too. Put on one zero, their energies agreed within 0.13 meV per atom in nine of ten, but about one magnetic run in fifty ended in another state."}, "notes": ["The moments are spins alone, and a site's is that within a sphere whose radius is about 0.4 of its atom's shortest bond."], "caution": "Some of these results are doubtful; see the notes after them.", "values": {"magnetic_order": "antiferromagnetic", "kind_of_order_is_decided_in_this_method": true, "net_moment_μB_per_formula_unit": 0.0, "site_moments_μB": {"N": [0.16, -0.16]}, "list_of_orders": [{"order": "the ground state's order (spins opposed in all of the N–N pairs at 3.51 Å and all at 5.83 Å)", "energy_meV_per_magnetic_atom": -6.3}, {"order": "spins opposed in all of the N–N pairs at 3.51 Å and none at 5.83 Å", "energy_meV_per_magnetic_atom": -5.6}, {"order": "no moments", "energy_meV_per_magnetic_atom": -1.2}, {"order": "spins opposed in none of the N–N pairs at 3.51 Å and all at 5.83 Å", "energy_meV_per_magnetic_atom": -0.4}, {"order": "parallel spins", "energy_meV_per_magnetic_atom": 0}]}, "structure": {"cell": {"a": 13.336, "b": 4.326, "c": 6.515, "beta": 107.26}, "sites": [["Sr", "8f", 0.1382, 0.1759, 0.1104], ["N", "8f", 0.2212, 0.3675, 0.5162], ["F", "4e", 0, 0.9206, 0.25]], "relaxed_in": "r²SCAN", "starting_structure": "a calculated one from the Alexandria database"}, "ground_state": {"method": "r²SCAN", "program": "dft", "energy_above_hull_meV_per_atom": 76}, "notes_on_the_results": {"notes": ["By their coarse meshes of k-points, the list's energies can be several meV off.", "Spins are parallel out to 3.42 Å, and opposed in all of the N–N pairs at 3.45 Å and in all at 3.63 Å. The spins form alternating (001) layers, 3.1 Å apart. DFT often gives a metal weak moments that the real one lacks, so this one's may not be real.", "This is the lowest state found from seven collinear starts. The list's distances and energies, per N, are from rougher runs with fewer k-points, on the structure relaxed from parallel spins. With the two compared states relaxed and with the full k-points, this state lies 15.3 meV per N below parallel spins.", "The ground state's bands, in r²SCAN, touch or overlap only slightly, and that functional can close a real gap."]}}